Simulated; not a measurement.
{"formula": "Zr3Ni2RhAl3", "space_group": "P-62m", "property": "relaxed structure and formation energy", "method": {"name": "r²SCAN", "program": "dft", "known_error": "On alloys and other crystals with few anions or none in our tests, it missed measured formation enthalpies by 0.05 eV per atom and volumes by 1.5% on average. Its competing phases and elements may have used any of our builds. Put on one zero, their energies agreed within 0.13 meV per atom in nine of ten, but about one magnetic run in fifty ended in another state."}, "notes": ["A learned potential took the relaxation's first steps, and DFT finished it. No distortion of lower symmetry was looked for, except any that an order of spins or orbitals brings, so the crystal may be unstable against one.", "The hull is built from a list of measured and predicted phases of these elements, in the same method. Most of those were relaxed by a learned potential and then loosely by DFT, which in a few left the potential's cell as it was.", "In our tests the cohesive energies of 22 transition metals missed by 0.4 eV per atom on average, and a compound carries its elements' errors in proportion.", "The states at the Fermi level are averaged over about 0.1 eV.", "The formation energy is relative to ω-Zr (lower in r²SCAN than its usual form), ferromagnetic fcc Ni, fcc Rh and fcc Al.", "Our list of phases has no other structure of this formula, so none was compared."], "structure": {"cell": {"a": 6.872, "c": 3.602}, "sites": [["Zr", "3f", 0.4144, 0, 0], ["Ni", "2d", "1/3", "2/3", 0.5], ["Rh", "1a", 0, 0, 0], ["Al", "3g", 0.7445, 0, 0.5]], "relaxed_in": "r²SCAN", "before_relaxation": {"source": "a calculated one from the Open Quantum Materials Database", "space_group": "P-62m", "cell": {"a": 6.957, "c": 3.569}, "sites": [["Zr", "3f", 0.4114, 0, 0], ["Ni", "2d", "1/3", "2/3", 0.5], ["Rh", "1a", 0, 0, 0], ["Al", "3g", 0.7406, 0, 0.5]]}}, "values": {"formation_energy_eV_per_atom": -0.738, "energy_above_hull_meV_per_atom": 24, "cohesive_energy_eV_per_atom": 5.47, "band_gap_eV": 0.0, "states_at_fermi_level_per_eV_per_atom": 0.57, "unenhanced_sommerfeld_coefficient_mJ_per_K2_per_mol_of_atoms": 1.35, "density_g_per_cm3": 6.48, "volume_Å3_per_atom": 16.37, "magnetic_order": "none", "dimensions_of_bonding": 3, "is_polar": false, "nearest_neighbours_Å": {"Rh–Al": 2.52, "Ni–Al": 2.6, "Zr–Ni": 2.74}, "neighbours": {"Zr": "4 Ni at 2.74 Å, 1 Rh at 2.85 Å, 6 Al (2 at 2.90 and 4 at 3.07 Å) and 6 Zr (4 at 3.58 and 2 at 3.60 Å)", "Ni": "3 Al at 2.60 Å and 6 Zr at 2.74 Å", "Rh": "6 Al at 2.52 Å and 3 Zr at 2.85 Å", "Al": "2 Rh at 2.52 Å, 2 Ni at 2.60 Å, 6 Zr (2 at 2.90 and 4 at 3.07 Å) and 2 Al at 3.04 Å"}, "shortest_distances_of_other_pairs_Å": {"Ni–Ni": 3.6, "Rh–Rh": 3.6}, "lowest_mixture_of_other_formulas": [{"formula": "ZrNiAl", "space_group": "P-62m", "share_of_atoms": 0.5, "formation_energy_eV_per_atom": -0.677, "structure_is_from": "the Materials Project"}, {"formula": "Zr3NiRh2Al3", "space_group": "P-62m", "share_of_atoms": 0.5, "formation_energy_eV_per_atom": -0.845, "structure_is_from": "OQMD"}], "energy_above_that_mixture_meV_per_atom": 24}, "notes_on_the_results": {"notes": ["No lower state came from starting with parallel or opposed spins."]}, "run_times": {"relaxation_and_ground_state": ["The learned potential PET-OMat, first guess at the structure, which DFT may not use (9 atoms): 8 s on 4 vCPUs (AMD EPYC).", "r²SCAN single point, 10 runs: from 10 s (9 atoms, 250 k-points, light settings) to 49 s (18 atoms, 5×5×5 k-mesh, spin-polarised, light settings) on 4 vCPUs (AMD EPYC), summing to 3.4 min.", "r²SCAN single point, 2 runs (18 atoms, 180 k-points, spin-polarised, light settings): 18 to 28 s each on 16 vCPUs (AMD EPYC).", "r²SCAN relaxation (9 atoms, 297 k-points, 6 steps): 22 s on 4 vCPUs (AMD EPYC).", "r²SCAN single point with band energies (9 atoms, 396 k-points, bands at 148 k-points): 11 s on 16 vCPUs (AMD EPYC).", "Together these used 31 vCPU-minutes."]}}